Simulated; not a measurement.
{"formula": "LiEuCu2F8", "space_group": "I422", "property": "refractive index and optical absorption", "method": {"name": "r²SCAN by independent particles, moved to HSE06's gap, without excitons, local fields, phonons or spin–orbit coupling", "program": "dft", "known_error": "We have no test on magnets, and in our tests on 54 other crystals with direct gaps over 1.2 eV, it missed the refractive index measured below the gap by 3% on average."}, "notes": ["Spin–orbit coupling, which is left out, splits a partly filled f shell, and may change the gap and this spectrum markedly.", "HSE06 can hold up moments and open a false gap in a compound of more than divalent copper that is really a metal.", "The onsets share the error of HSE06's gap. In our tests on 44 magnetic insulators of 3d metals, HSE06 missed the measured gap, mostly an edge of absorption, by 0.7 eV on average, and was usually too wide.", "Coordinates of k are in the reciprocal axes of the conventional cell.", "The remaining notes are on the crystal's structure and ground state.", "r²SCAN puts Eu's filled 4f levels too high, which narrows the gap of a compound of divalent Eu or closes it, and its volume can be 5% too small. It also binds trivalent Eu too weakly, by about 0.6 eV for each Eu atom beyond its usual error, in our test against measurement.", "Beside the open 4f shell of trivalent Ce, Eu or Yb, the gap in r²SCAN usually opens at the 4f levels, and was 4 to 8 times too narrow in our tests on five oxides.", "r²SCAN can choose the wrong magnetic order, or give one to a crystal that really has none."], "caution": "Some of these results are doubtful; see the notes after them.", "structure": {"cell": {"a": 5.29, "c": 10.275}, "sites": [["Li", "2a", 0, 0, 0], ["Eu", "2b", 0, 0, 0.5], ["Cu", "4d", 0, 0.5, 0.25], ["F", "16k", 0.1806, 0.3163, 0.8778]], "relaxed_in": "r²SCAN", "starting_structure": "a calculated one, made by putting other elements into a structure from the Materials Project or the Crystallography Open Database and relaxing it with the learned potential PET-OMat"}, "values": {"refractive_index_at_long_wavelengths": 1.55, "electronic_permittivity": 2.4, "refractive_index_at_589_nm": 1.57, "refractive_index_at_589_nm_by_polarisation": {"across c": 1.55, "along c": 1.59}, "birefringence_at_long_wavelengths": 0.034, "birefringence_at_589_nm": 0.039, "abbe_number": 36, "onset_of_direct_absorption_at_1_per_μm_eV": 4.17, "onset_above_band_gap_eV": 0.01, "onset_of_direct_absorption_at_10_per_μm_eV": 4.19, "direct_absorption_at_589_nm_per_μm": 0, "efficiency_of_an_ideal_solar_cell_0.5_μm_thick_by_direct_absorption_percent": 0.0}, "ground_state": {"method": "r²SCAN", "program": "dft", "energy_above_hull_meV_per_atom": 31, "magnetic_order": "ferromagnetic"}, "notes_on_the_results": {"notes": ["Every transition is moved up by 3.36 eV, which makes the least direct gap 4.17 eV, as in HSE06. That is also its band gap, to within 0.02 eV.", "The transition across r²SCAN's least direct gap, at a point near k = (0, 0, 0.8), is weak: its Kane energy 2|p|²/m is 0.03 eV, as a mean over polarisations (0.05 across c and 0.00 along c). No transition at that point up to 3.0 eV higher has a mean Kane energy of 1 eV. But absorption is strong just above that gap, so the transition across the least direct gap doesn't describe the edge.", "Up to 11 eV, the mean ε₂, smoothed by 0.1 eV, has 5 peaks, of which the lowest in energy and the most prominent are 1.5 at 4.3 eV, 1.1 at 8.2 eV, 1.2 at 8.7 eV and 1.0 at 9.5 eV.", "The shift exceeds the gap that it corrects, so the strength of the absorption near the edge is uncertain. Where that absorption is strong, the index is uncertain too, even at long wavelengths. In a magnet one shift for all transitions is crude, and those within an ion's own shell, which colour many such crystals, are missing. r²SCAN misplaces the f levels of Eu, so the transitions from or to them are unreliable.", "The remaining notes are on the crystal's structure and ground state.", "Its Eu has a moment of about 6 μB, which marks it as trivalent, or nearly so. The real trivalent ion has no moment in its ground state, since its orbital moment, which is left out here, cancels its spin. r²SCAN also puts its one empty majority-spin 4f level at or just above the Fermi level, which closes any real gap or makes it far too narrow."]}, "run_times": {"this_property": ["HSE06 single point with band energies (12 atoms, 75 k-points, bands at 7 k-points, spin-polarised): 46 s on 16 vCPUs (Intel Xeon).", "r²SCAN single point with independent-particle optics (12 atoms, 8×8×8 k-mesh, 107 bands, k·p interpolation between the k-points, spin-polarised): 47 s on 16 vCPUs (Intel Xeon).", "r²SCAN single point with independent-particle optics (12 atoms, 8×8×8 k-mesh, 1 k-point for the optics, 28 empty bands, spin-polarised): 54 s on 16 vCPUs (Intel Xeon).", "Together these used 39 vCPU-minutes."]}}